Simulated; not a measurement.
{"material": "Cu(001) on Si₃N₄(0001) (β-silicon nitride structure)", "family": "metal films on covalent crystals", "design": {"metal": "Cu(001)", "substrate": "Si3N4(0001)"}, "interface": "Cu(001) on Si₃N₄(0001) (β-silicon nitride structure)", "metal_structure": "fcc", "model": "A clean film on a clean face, at 0 K. It is strained to a common cell with at least six of its atoms to a layer, and never to a smaller one or a multiple of that, even where the two lattices match, so it usually meets the face at many different sites. The work of adhesion is the work to part them, or twice the metal's surface energy if that is less. The contact angle follows from it by the Young–Dupré equation.", "method": "r²SCAN+rVV10 with PAW at 450 eV, in the DFT code. The learned potential PET-MAD searched for the face's reconstruction and the film's placing, and DFT relaxed the lowest that it found, with the ceramic's lower half held and the film's outer layers rigid. There is no dipole correction. Each material's crystal and surface energy, and an insulator's band edges, were calculated once beforehand, and aren't among this design's timed runs.", "check_against_measurements": {"summary": "This method failed its check. The work of adhesion was compared with published wetting, mostly read at second hand. Nearly all is of liquid drops, whose works were divided by 0.78, the median ratio of the liquids' measured tensions to the calculated surface energies. On 27 pairs, changes were 0.65 J/m² off, where 0.45 was allowed and predicting none gives 0.61, and the values were 0.7 J/m² too high on average, perhaps because the measured faces were oxidised. Changes of metal on one crystal were 0.44 off, against 0.70, and changes of crystal 0.92, against 0.36. The angle was not scored, and the height and the barrier are unchecked. Only six of the listed crystals were compared, and no film of Sb, Bi or a compound.", "properties": {}}, "known_limit": "The work to part is the strained film's, while the metal's surface energy is the unstrained one. The contact angle, the cap on the work of adhesion and any interface energy therefore mix the two, and may be biased where the strain changes the film's area by over 5%, as it does in this cell. The size of that bias wasn't calculated.", "work_of_adhesion_J_per_m2": 1.43, "work_to_part_J_per_m2": 1.43, "work_to_part_before_sides_relax_J_per_m2": 2.38, "work_to_part_by_PET_MAD_J_per_m2": 1.06, "given_back_as_sides_relax_J_per_m2": {"film": 0.18, "ceramic": 0.78}, "contact_angle_degrees": 107, "metal_surface_energy_J_per_m2": 2.02, "ceramic_surface_energy_mean_of_both_faces_J_per_m2": 3.14, "first_layer_above_highest_ceramic_atom_angstrom": 1.47, "first_layer_to_nearest_ceramic_atom": {"Cu–Si": {"least_angstrom": 2.27, "mean_angstrom": 2.75, "film_atoms": 15, "film_atoms_near_the_least": 9, "near_means_within_angstrom": 0.35}, "Cu–N": {"least_angstrom": 2.03, "mean_angstrom": 2.42, "film_atoms": 15, "film_atoms_near_the_least": 9, "near_means_within_angstrom": 0.35}}, "in_the_top_angstrom_of_a_cell_of_the_bare_face": "4 N and 3 Si", "area_angstrom2": 99.9, "film_principal_strains": [0.0449, 0.0055], "angle_as_laid_between_film_shortest_in_plane_bond_and_face_shortest_repeat_degrees": 0.0, "k_mesh": [4, 2, 1], "electron_barrier_with_HSE06_edges_eV": 3.66, "ceramic_HSE06_gap_on_its_mesh_eV": 5.77, "barrier_range_over_the_middle_atoms_eV": 0.69, "barrier_definition": "The bulk's HSE06 conduction edge, lined up on the electrostatic potential at the slab's middle atoms, less the slab's r²SCAN+rVV10 Fermi level. The range is the span of those atoms' line-ups. That span is between single sites of a thin, relaxed slab, and isn't the mean's error. In 173 test designs the innermost atoms alone moved the mean by at most about 0.25 eV.", "bulk_HSE06_and_r2SCAN_edges_seconds_on_16_CPUs": 40, "structure_relaxed_by_PET_MAD": {"cell_angstrom": [[7.595, 0.0, 0.0], [-0.0, 13.155, 0.0], [0.0, 0.0, 25.968]], "elements": ["Si", "Si", "Si", "Si", "Si", "Si", "N", "N", "N", "N", "N", "N", "N", "N", "Si", "Si", "Si", "Si", "Si", "Si", "N", "N", "N", "N", "N", "N", "N", "N", "Si", "Si", "Si", "Si", "Si", "Si", "N", "N", "N", "N", "N", "N", "N", "N", "Si", "Si", "Si", "Si", "Si", "Si", "N", "N", "N", "N", "N", "N", "N", "N", "Si", "Si", "Si", "Si", "Si", "Si", "N", "N", "N", "N", "N", "N", "N", "N", "Si", "Si", "Si", "Si", "Si", "Si", "N", "N", "N", "N", "N", "N", "N", "N", "Cu", "Cu", "Cu", "Cu", "Cu", "Cu", "Cu", "Cu", "Cu", "Cu", "Cu", "Cu", "Cu", "Cu", "Cu", "Cu", "Cu", "Cu", "Cu", "Cu", "Cu", "Cu", "Cu", "Cu", "Cu", "Cu", "Cu", "Cu", "Cu", "Cu", "Cu", "Cu", "Cu", "Cu", "Cu", "Cu", "Cu", "Cu", "Cu", "Cu", "Cu", "Cu", "Cu", "Cu", "Cu", "Cu", "Cu", "Cu", "Cu", "Cu", "Cu", "Cu", "Cu", "Cu", "Cu", "Cu", "Cu", "Cu", "Cu", "Cu"], "positions_angstrom": [[5.374, 4.94, 6.086], [1.577, 11.517, 6.086], [7.376, 2.885, 6.134], [3.579, 9.463, 6.134], [3.218, 6.413, 6.392], [7.016, 12.99, 6.392], [1.299, 0.071, 6.286], [5.097, 6.649, 6.286], [6.45, 1.471, 6.015], [2.652, 8.049, 6.015], [3.501, 4.756, 5.941], [7.298, 11.334, 5.941], [6.804, 4.268, 5.5], [3.006, 10.845, 5.5], [5.332, 1.457, 7.413], [1.534, 8.035, 7.413], [3.554, 3.791, 7.425], [7.352, 10.368, 7.425], [2.172, 1.129, 7.339], [5.97, 7.707, 7.339], [1.731, 6.329, 7.454], [5.529, 12.906, 7.454], [5.205, 4.229, 7.655], [1.408, 10.807, 7.655], [1.021, 2.484, 7.339], [4.819, 9.061, 7.339], [3.681, 2.038, 7.194], [7.478, 8.616, 7.194], [6.004, 5.059, 8.875], [2.207, 11.636, 8.875], [0.212, 2.671, 8.875], [4.01, 9.248, 8.875], [1.379, 5.426, 8.875], [5.176, 12.003, 8.875], [2.391, 0.204, 8.875], [6.189, 6.781, 8.875], [6.223, 1.969, 8.875], [2.426, 8.546, 8.875], [2.779, 4.405, 8.875], [6.576, 10.982, 8.875], [0.0, 4.385, 8.875], [3.798, 10.962, 8.875], [5.425, 1.534, 10.323], [1.588, 8.081, 10.283], [3.626, 3.855, 10.302], [7.443, 10.394, 10.299], [2.379, 1.19, 10.319], [6.146, 7.701, 10.394], [1.482, 6.343, 10.383], [5.327, 12.933, 10.378], [5.209, 4.583, 10.36], [1.416, 11.151, 10.35], [1.02, 2.258, 10.325], [4.846, 8.83, 10.312], [3.817, 2.133, 10.274], [-0.016, 8.667, 10.302], [6.004, 5.045, 11.84], [2.304, 11.688, 11.75], [0.28, 2.796, 11.843], [4.029, 9.397, 11.732], [1.613, 5.441, 11.87], [5.499, 11.994, 11.83], [2.069, 0.223, 11.678], [5.794, 6.782, 11.846], [6.229, 2.25, 11.679], [2.4, 8.886, 11.526], [2.708, 4.107, 11.761], [6.644, 10.686, 11.817], [0.085, 4.538, 12.094], [3.949, 11.132, 11.992], [5.701, 1.559, 13.177], [2.233, 8.245, 13.099], [3.543, 3.663, 13.257], [-0.008, 10.459, 13.301], [0.705, 0.193, 12.819], [4.465, 6.699, 13.084], [2.458, 6.518, 13.019], [6.354, 13.055, 12.981], [4.874, 4.867, 13.17], [1.25, 11.691, 13.198], [0.698, 1.851, 13.293], [4.092, 8.521, 13.268], [4.069, 2.014, 13.354], [0.802, 8.97, 13.703], [4.602, 9.513, 15.041], [4.717, 6.96, 15.408], [4.755, 4.452, 15.228], [4.676, 1.69, 15.288], [4.444, 12.174, 15.275], [2.052, 9.494, 15.298], [2.182, 6.652, 15.142], [2.216, 4.202, 15.182], [2.182, 1.724, 14.839], [1.976, 12.166, 15.106], [7.087, 9.489, 15.299], [7.178, 6.936, 15.264], [7.272, 4.406, 15.21], [7.174, 1.91, 15.007], [6.835, 12.042, 15.004], [5.821, 10.844, 16.898], [5.901, 8.276, 17.012], [5.969, 5.602, 16.993], [5.959, 2.989, 16.912], [5.903, 0.355, 16.887], [3.296, 10.835, 16.903], [3.343, 8.241, 16.95], [3.393, 5.583, 16.99], [3.39, 2.971, 16.944], [3.252, 0.379, 16.864], [0.763, 10.946, 16.927], [0.849, 8.183, 16.986], [0.892, 5.581, 16.936], [0.884, 2.947, 16.898], [0.78, 0.384, 16.804], [4.631, 9.554, 18.687], [4.631, 6.923, 18.687], [4.631, 4.292, 18.687], [4.631, 1.661, 18.687], [4.631, 12.185, 18.687], [2.099, 9.554, 18.687], [2.099, 6.923, 18.687], [2.099, 4.292, 18.687], [2.099, 1.661, 18.687], [2.099, 12.185, 18.687], [7.162, 9.554, 18.687], [7.162, 6.923, 18.687], [7.162, 4.292, 18.687], [7.162, 1.661, 18.687], [7.162, 12.185, 18.687], [5.897, 10.87, 20.468], [5.897, 8.239, 20.468], [5.897, 5.608, 20.468], [5.897, 2.977, 20.468], [5.897, 0.346, 20.468], [3.365, 10.87, 20.468], [3.365, 8.239, 20.468], [3.365, 5.608, 20.468], [3.365, 2.977, 20.468], [3.365, 0.346, 20.468], [0.833, 10.87, 20.468], [0.833, 8.239, 20.468], [0.833, 5.608, 20.468], [0.833, 2.977, 20.468], [0.833, 0.346, 20.468]]}, "structure_relaxed_by_DFT": {"cell_angstrom": [[7.595, 0.0, 0.0], [-0.0, 13.155, 0.0], [0.0, 0.0, 25.968]], "elements": ["Si", "Si", "Si", "Si", "Si", "Si", "N", "N", "N", "N", "N", "N", "N", "N", "Si", "Si", "Si", "Si", "Si", "Si", "N", "N", "N", "N", "N", "N", "N", "N", "Si", "Si", "Si", "Si", "Si", "Si", "N", "N", "N", "N", "N", "N", "N", "N", "Si", "Si", "Si", "Si", "Si", "Si", "N", "N", "N", "N", "N", "N", "N", "N", "Si", "Si", "Si", "Si", "Si", "Si", "N", "N", "N", "N", "N", "N", "N", "N", "Si", "Si", "Si", "Si", "Si", "Si", "N", "N", "N", "N", "N", "N", "N", "N", "Cu", "Cu", "Cu", "Cu", "Cu", "Cu", "Cu", "Cu", "Cu", "Cu", "Cu", "Cu", "Cu", "Cu", "Cu", "Cu", "Cu", "Cu", "Cu", "Cu", "Cu", "Cu", "Cu", "Cu", "Cu", "Cu", "Cu", "Cu", "Cu", "Cu", "Cu", "Cu", "Cu", "Cu", "Cu", "Cu", "Cu", "Cu", "Cu", "Cu", "Cu", "Cu", "Cu", "Cu", "Cu", "Cu", "Cu", "Cu", "Cu", "Cu", "Cu", "Cu", "Cu", "Cu", "Cu", "Cu", "Cu", "Cu", "Cu", "Cu"], "positions_angstrom": [[5.374, 4.94, 6.086], [1.577, 11.517, 6.086], [7.376, 2.885, 6.134], [3.579, 9.463, 6.134], [3.218, 6.413, 6.392], [7.016, 12.99, 6.392], [1.299, 0.071, 6.286], [5.097, 6.649, 6.286], [6.45, 1.471, 6.015], [2.652, 8.049, 6.015], [3.501, 4.756, 5.941], [7.298, 11.334, 5.941], [6.804, 4.268, 5.5], [3.006, 10.845, 5.5], [5.332, 1.457, 7.413], [1.534, 8.035, 7.413], [3.554, 3.791, 7.425], [7.352, 10.368, 7.425], [2.172, 1.129, 7.339], [5.97, 7.707, 7.339], [1.731, 6.329, 7.454], [5.529, 12.906, 7.454], [5.205, 4.229, 7.655], [1.408, 10.807, 7.655], [1.021, 2.484, 7.339], [4.819, 9.061, 7.339], [3.681, 2.038, 7.194], [7.478, 8.616, 7.194], [6.004, 5.059, 8.875], [2.207, 11.636, 8.875], [0.212, 2.671, 8.875], [4.01, 9.248, 8.875], [1.379, 5.426, 8.875], [5.176, 12.003, 8.875], [2.391, 0.204, 8.875], [6.189, 6.781, 8.875], [6.223, 1.969, 8.875], [2.426, 8.546, 8.875], [2.779, 4.405, 8.875], [6.576, 10.982, 8.875], [0.0, 4.385, 8.875], [3.798, 10.962, 8.875], [5.426, 1.539, 10.324], [1.589, 8.085, 10.285], [3.624, 3.863, 10.301], [7.44, 10.397, 10.298], [2.386, 1.195, 10.317], [6.149, 7.701, 10.4], [1.473, 6.348, 10.38], [5.312, 12.939, 10.369], [5.202, 4.588, 10.351], [1.41, 11.151, 10.346], [1.024, 2.255, 10.32], [4.849, 8.827, 10.308], [3.82, 2.14, 10.27], [-0.016, 8.669, 10.296], [6.0, 5.035, 11.834], [2.303, 11.682, 11.748], [0.289, 2.801, 11.838], [4.038, 9.404, 11.73], [1.606, 5.448, 11.876], [5.498, 12.001, 11.826], [2.085, 0.219, 11.664], [5.823, 6.775, 11.849], [6.24, 2.259, 11.668], [2.407, 8.891, 11.517], [2.696, 4.116, 11.747], [6.633, 10.688, 11.807], [0.085, 4.537, 12.086], [3.951, 11.14, 11.986], [5.714, 1.561, 13.167], [2.255, 8.251, 13.091], [3.528, 3.656, 13.251], [-0.019, 10.463, 13.303], [0.698, 0.19, 12.777], [4.513, 6.699, 13.139], [2.44, 6.524, 13.025], [6.375, 13.067, 12.941], [4.871, 4.837, 13.139], [1.241, 11.696, 13.174], [0.715, 1.842, 13.268], [4.11, 8.53, 13.25], [4.077, 2.004, 13.342], [0.827, 8.993, 13.694], [4.565, 9.488, 15.038], [4.716, 6.94, 15.411], [4.788, 4.441, 15.204], [4.635, 1.647, 15.26], [4.444, 12.141, 15.266], [2.04, 9.478, 15.285], [2.171, 6.649, 15.121], [2.222, 4.188, 15.159], [2.148, 1.714, 14.818], [1.972, 12.141, 15.088], [7.065, 9.451, 15.273], [7.161, 6.898, 15.259], [7.286, 4.385, 15.216], [7.16, 1.897, 14.995], [6.853, 12.034, 15.037], [5.812, 10.818, 16.875], [5.896, 8.25, 16.993], [5.959, 5.575, 16.978], [5.944, 2.968, 16.884], [5.891, 0.341, 16.863], [3.286, 10.818, 16.883], [3.336, 8.214, 16.923], [3.387, 5.56, 16.957], [3.379, 2.952, 16.913], [3.238, 0.357, 16.838], [0.759, 10.916, 16.906], [0.838, 8.16, 16.939], [0.892, 5.568, 16.915], [0.88, 2.93, 16.876], [0.77, 0.368, 16.753], [4.624, 9.533, 18.64], [4.624, 6.902, 18.64], [4.624, 4.271, 18.64], [4.624, 1.64, 18.64], [4.624, 12.164, 18.64], [2.092, 9.533, 18.64], [2.092, 6.902, 18.64], [2.092, 4.271, 18.64], [2.092, 1.64, 18.64], [2.092, 12.164, 18.64], [7.155, 9.533, 18.64], [7.155, 6.902, 18.64], [7.155, 4.271, 18.64], [7.155, 1.64, 18.64], [7.155, 12.164, 18.64], [5.889, 10.848, 20.42], [5.889, 8.217, 20.42], [5.889, 5.586, 20.42], [5.889, 2.955, 20.42], [5.889, 0.324, 20.42], [3.358, 10.848, 20.42], [3.358, 8.217, 20.42], [3.358, 5.586, 20.42], [3.358, 2.955, 20.42], [3.358, 0.324, 20.42], [0.826, 10.848, 20.42], [0.826, 8.217, 20.42], [0.826, 5.586, 20.42], [0.826, 2.955, 20.42], [0.826, 0.324, 20.42]]}, "run_times": ["search of a film's placings with PET-MAD (144 atoms): 127 s on 16 vCPUs (AMD EPYC).", "r²SCAN+rVV10 relaxation of a slab, 5 runs (60 to 144 atoms): 58 to 538 s each on 16 vCPUs (AMD EPYC).", "r²SCAN+rVV10 levels of a slab (144 atoms): 197 s on 16 vCPUs (Intel Xeon)."]}